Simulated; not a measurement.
{"what": "The least recoil energy that knocks S off a surface, as in sputtering and in the ion step of plasma atomic layer etching", "surface": "a monolayer of MoS₂, then modified (added F: 4 in the cell, or 2.9 per nm²)", "kick": "It's given to the S atom, along the outward normal.", "series": "Other records change the material, its ending, the modifier, its coverage, the kicked atoms or the angle.", "method": "Born–Oppenheimer molecular dynamics in plane-wave PAW DFT, with r²SCAN in VASP, a cutoff of 400 eV and no dipole correction. It has Γ alone, Gaussian smearing of 0.08 eV, whose free energy it follows, and the PAW files F, Mo and S.", "search": "The kicked atoms are given one common velocity, and the rest start still, at 0 K. Velocity Verlet moves them on VASP's forces, with no thermostat and a time step that keeps each move under about 0.1 Å. As bonds stretch, the electrons are solved again from spin-polarised starts, and a lower state is taken. A trial near the threshold then goes back to about where that state became the lower. The energy that it still gains is added to the outward motion of the kicked atoms and their ligands. A trial ends once the leading atom has turned back, or has come clear, with whatever it carries, by 2.5 Å more than the covalent radii's sum and at least 4 Å, or by 0.8 Å less once it's over the whole slab and pulled by under 0.2 eV/Å. One that does neither in 1.6 ps or 700 steps, or that nears the slab's next image, counts as not leaving. One that is clear counts as leaving if it has energy to spare. That is its kinetic energy along the normal, less the binding that remains and the numerical drift of the total energy, of which a hot molecule, or one with atoms that weren't kicked, is charged only its rise's share. The binding comes from the slab and the fragment calculated apart, each neutral and as it stands. Kicks are tried until one that takes it off and one that doesn't lie within 6%. That assumes that a stronger kick never does less, which can fail where the atom runs into others or can take them with it. Where that seemed likely, a weaker kick was tried too.", "limits": "This is one site and one direction, and counts only the first flight. What leaves is taken to be neutral, and the electrons stay in their lowest state that was found. Their total spin is free to change, which a real flight may be too quick for, and would then cost more. There are no vibrations, which would spread the threshold, and no spin–orbit coupling, which would lower it for a heavy open-shell atom. It isn't the ion energy at which sputtering begins, since an ion passes on only part of its energy, and that has to be turned outwards.", "check_against_measurements": "Three thresholds in r²SCAN were checked against electron-beam damage. A threshold's largest part is the energy to free an atom, which was checked by 24 elements' cohesive energies, without zero-point or spin–orbit terms. In r²SCAN those are a mean of 0.36 eV (6%) off, and the differences between elements 0.51 eV (25%), of which 94% have the right sign. The three thresholds meet the marks that were set beforehand, and those differences miss theirs, of 20%. Neither check has a surface of this sort, so it's unchecked.", "slab": "Mo₁₆F₄S₃₂, over 140 Å². The sheet has the bulk crystal's lattice, and hangs free. The modified layer is the lowest, in r²SCAN+rVV10 in our DFT code, of those that learned potentials proposed after 8,391 trial structures. A plasma leaves a layer that is less ordered, and often thicker. Its lattice is r²SCAN+rVV10's, from our DFT code. Its free atoms were relaxed in r²SCAN in VASP, to a largest force of 0.04 eV/Å.", "threshold_in_r²SCAN": {"eV": 5.26, "between_eV": [5.123, 5.405], "found": "as the middle of those two kicks, to within 2.7%", "the_S_leaves_just_above_it_as": "S₂MoF₃"}, "the_kicked_atoms": {"about": "In r²SCAN, before the kick. Bonds are judged by distance, up to 1.25 times the covalent radii's sum, but none is counted between a compound's cations, and only one for an H on a non-metal. Bader's charges scatter by about 0.1 e between like atoms.", "kicked_mass_Da": 32.1, "depth_of_the_S_under_the_highest_atom_Å": 4.14, "bonds_to_the_rest_Å": {"S–Mo": [2.34, 2.35]}, "in_the_way": "Going straight, a kicked S would pass 2.16 Å from S 43. They're 3.74 Å apart at rest, and their covalent radii sum to 2.10. That atom is carried off too.", "Bader_charges_e": {"the_kicked_S": -0.49, "mean_of_the_atoms_that_hold_it": {"Mo": 1.22}}, "the_slab's_gap_on_these_k_points_eV": 0.33}, "frozen_removal_energy": {"about": "The energy to take the kicked atoms far away with every atom frozen, theirs and the slab's, as single points on the r²SCAN structure. The slab and the free atoms are each neutral, and each the lowest that a few starting spins led to. The other methods start from r²SCAN's electronic states, and only rVV10 has long-range dispersion. Nothing relaxes, so it's more than a desorption energy.", "eV": {"r²SCAN": 4.51, "r²SCAN+rVV10": 4.75, "PBEsol": 5.21, "RPBE": 3.98, "HSE06": 4.27}, "the_methods": "agree that it costs energy", "spread_eV": 1.23, "spread_%_of_r²SCAN's": 27.4, "moments_in_r²SCAN_μB": {"free S": 2, "the slab that is left": 2.0}, "note": "HSE06's value counts from a spin-polarised run of the whole slab, which ended with no net moment, but 0.03 eV under the run without spin."}, "trials_in_r²SCAN": [{"kick_eV": 4.355, "outcome": "the S turned back", "after_fs": 640, "steps_calculated": 205, "highest_rise_Å": 4.36, "gained_by_changes_of_spin_state_eV": 0.04, "drift_of_the_total_energy_%_of_the_kick": 2.0}, {"kick_eV": 4.856, "outcome": "the S turned back", "after_fs": 381, "steps_calculated": 133, "highest_rise_Å": 5.39, "gained_by_changes_of_spin_state_eV": 0.05, "drift_of_the_total_energy_%_of_the_kick": 0.7}, {"kick_eV": 5.123, "outcome": "the S turned back", "after_fs": 264, "steps_calculated": 91, "highest_rise_Å": 5.59, "gained_by_changes_of_spin_state_eV": 0.04, "drift_of_the_total_energy_%_of_the_kick": -0.2}, {"kick_eV": 5.405, "outcome": "S₂MoF₃ leaves", "after_fs": 664, "steps_calculated": 216, "highest_rise_Å": 6.5, "kinetic_energy_along_the_normal_eV": 0.2, "binding_that_remains_eV": 0.05, "spare_eV": 0.12, "gained_by_changes_of_spin_state_eV": 0.08, "drift_of_the_total_energy_%_of_the_kick": 2.0}, {"kick_eV": 5.702, "outcome": "S₂MoF₃ leaves", "after_fs": 684, "steps_calculated": 223, "highest_rise_Å": 6.66, "kinetic_energy_along_the_normal_eV": 0.26, "binding_that_remains_eV": 0.0, "spare_eV": 0.25, "gained_by_changes_of_spin_state_eV": 0.05, "drift_of_the_total_energy_%_of_the_kick": 0.5}, {"kick_eV": 6.016, "outcome": "S₂MoF₃ leaves", "after_fs": 466, "steps_calculated": 161, "highest_rise_Å": 5.82, "binding_that_remains_eV": 0.04, "spare_eV": 0.22, "gained_by_changes_of_spin_state_eV": 0.02, "drift_of_the_total_energy_%_of_the_kick": 3.4}, {"kick_eV": 6.61, "outcome": "S leaves", "after_fs": 205, "steps_calculated": 95, "highest_rise_Å": 7.25, "kinetic_energy_along_the_normal_eV": 0.99, "binding_that_remains_eV": 0.02, "spare_eV": 0.99, "gained_by_changes_of_spin_state_eV": 0.07, "drift_of_the_total_energy_%_of_the_kick": -0.3}], "the_slowest_flight_that_left": {"about": "In r²SCAN, after the kick of 5.405 eV. The rise, the kinetic energy and the pull are along the normal, for the centre of mass of the kicked atoms with any ligands that hung on them, less any that have broken away. Their moment is that within the PAW spheres, which hold only part of it.", "columns": ["fs", "rise_Å", "kinetic_energy_eV", "the_cell's_potential_energy_eV", "pull_back_eV_per_Å", "moment_μB"], "rows": [[9.46, 0.52, 4.37, 1.02, 3.14, 0.0], [20.96, 1.05, 2.76, 2.5, 2.7, 0.04], [35.3, 1.57, 1.8, 3.27, 1.11, 0.46], [49.09, 2.0, 1.56, 3.27, 0.04, 0.16], [65.7, 2.51, 1.6, 2.37, 0.28, 0.07], [82.43, 3.01, 1.33, 2.39, 0.06, 0.1], [102.4, 3.55, 1.03, 3.43, 0.84, 0.05], [125.28, 4.05, 0.57, 3.43, 1.37, 0.18], [154.69, 4.56, 1.25, 2.9, -2.61, 0.1], [173.88, 5.06, 0.71, 3.73, 2.08, 0.31], [219.64, 5.52, 0.52, 3.48, -1.43, 0.42], [484.43, 6.03, 0.2, 2.93, 0.54, 0.31]], "hardest_pull_eV_per_Å": 3.24, "at_a_rise_of_Å": 0.61, "as_S₂MoF₃_comes_clear": {"angle_from_the_normal_deg": 20, "kinetic_energy_of_its_sideways_motion_eV": 0.03, "kinetic_energy_of_its_rotation_and_vibration_eV": 1.25, "kinetic_energy_of_the_slab_eV": 0.43, "largest_move_of_an_atom_of_the_slab_Å": 2.81}}, "least_energy_of_a_particle_that_could_give_the_kick": {"about": "By the kinematics of one elastic head-on collision, from the r²SCAN threshold. They hold only for one direct hit from behind the atom, as by an electron that has crossed a thin foil, and aren't thresholds for a plasma's ions.", "an_ion_eV": {"He": 13.3, "Ne": 5.55, "Ar": 5.33, "Kr": 6.58, "Xe": 8.34}, "an_electron_keV": 71.9}, "tests_of_the_method": {"The frozen removal energy in r²SCAN on a shifted 2×2 mesh": {"eV": 4.49, "difference_eV": -0.01, "difference_%": -0.3}}, "structure": {"about": "In Å, with atoms counted from 0.", "cell": [[12.693, 0.0, 0.0], [-6.346, 10.992, 0.0], [0.0, 0.0, 21.0]], "symbols": ["S", "S", "S", "S", "S", "S", "S", "S", "S", "S", "S", "S", "S", "S", "S", "S", "Mo", "Mo", "Mo", "Mo", "Mo", "Mo", "Mo", "Mo", "Mo", "Mo", "Mo", "Mo", "Mo", "Mo", "Mo", "Mo", "S", "S", "S", "S", "S", "S", "S", "S", "S", "S", "S", "S", "S", "S", "S", "S", "F", "F", "F", "F"], "positions": [[1.596, 0.942, 2.005], [0.017, 3.674, 1.991], [-1.652, 6.359, 1.944], [-3.208, 9.159, 1.972], [4.792, 0.917, 2.009], [3.189, 3.685, 1.995], [1.631, 6.471, 1.94], [-0.153, 9.069, 1.852], [7.904, 0.739, 2.247], [6.355, 3.631, 2.033], [4.794, 6.379, 1.958], [3.156, 9.172, 2.012], [11.103, 0.898, 2.018], [9.51, 3.604, 2.021], [7.925, 6.376, 1.971], [6.342, 9.193, 1.986], [0.008, 1.845, 3.569], [-1.583, 4.572, 3.539], [-3.199, 7.311, 3.523], [-4.764, 10.084, 3.547], [3.186, 1.854, 3.562], [1.604, 4.632, 3.534], [-0.076, 7.371, 3.432], [-1.625, 10.058, 3.533], [6.363, 1.832, 3.61], [4.764, 4.585, 3.57], [3.282, 7.4, 3.451], [1.842, 11.798, 7.554], [9.551, 1.798, 3.619], [7.937, 4.566, 3.572], [6.356, 7.324, 3.525], [4.782, 10.081, 3.551], [1.602, 0.928, 5.111], [0.028, 3.712, 5.101], [-1.585, 6.421, 5.064], [-3.195, 9.142, 5.089], [4.759, 0.886, 5.11], [3.159, 3.707, 5.116], [1.614, 6.57, 4.994], [-0.029, 9.14, 4.981], [7.982, 0.843, 5.191], [6.346, 3.679, 5.142], [4.765, 6.449, 5.087], [-0.125, 11.296, 8.036], [11.146, 0.88, 5.148], [9.55, 3.675, 5.12], [7.927, 6.416, 5.107], [6.349, 9.151, 5.098], [3.411, 9.041, 4.768], [2.866, 11.999, 9.121], [1.828, 13.684, 7.583], [2.801, 10.2, 7.32]], "held_atoms": [], "kicked_atoms": [39], "direction_of_the_kick": [0, 0, 1], "moves_of_over_0.2_Å_by_the_end_of_the_trial_at_5.405_eV": {"S 0": [0.01, -0.08, 0.21], "S 1": [0.0, -0.12, 0.25], "S 2": [0.23, 0.11, 0.3], "S 3": [0.18, -0.03, 0.21], "S 4": [-0.05, -0.06, 0.19], "S 5": [0.01, -0.04, 0.23], "S 6": [0.01, -0.1, 0.38], "S 7": [0.69, 0.34, 2.7], "S 8": [-0.11, 0.27, -0.18], "S 9": [0.0, 0.12, 0.16], "S 10": [0.0, 0.01, 0.28], "S 11": [-0.09, -0.07, 0.37], "S 12": [-0.11, -0.14, 0.23], "S 13": [0.01, 0.03, 0.2], "S 14": [0.13, 0.08, 0.25], "S 15": [0.04, -0.06, 0.24], "Mo 16": [-0.06, -0.16, 0.22], "Mo 17": [0.03, -0.04, 0.21], "Mo 18": [0.18, 0.06, 0.28], "Mo 19": [0.08, -0.04, 0.22], "Mo 20": [-0.02, -0.05, 0.21], "Mo 21": [0.01, -0.14, 0.3], "Mo 22": [0.18, -0.09, 0.5], "Mo 23": [0.12, -0.04, 0.26], "Mo 25": [0.02, 0.01, 0.22], "Mo 26": [-0.05, -0.16, 0.42], "Mo 27": [-0.89, -0.47, 1.92], "Mo 30": [0.06, -0.01, 0.25], "Mo 31": [-0.07, -0.18, 0.21], "S 32": [-0.04, -0.07, 0.24], "S 33": [-0.05, -0.18, 0.22], "S 34": [0.12, -0.07, 0.35], "S 35": [0.14, 0.05, 0.29], "S 36": [0.1, 0.02, 0.18], "S 37": [0.08, -0.09, 0.23], "S 38": [0.08, -0.25, 0.46], "S 39": [1.41, 4.54, 6.03], "S 42": [0.11, -0.06, 0.3], "S 43": [1.67, 0.68, 3.53], "S 44": [-0.18, -0.14, 0.2], "S 46": [0.1, 0.04, 0.22], "S 47": [0.05, -0.03, 0.21], "F 48": [-0.02, -0.08, 0.34], "F 49": [-0.46, 0.21, -0.67], "F 50": [-2.51, -1.42, 2.22], "F 51": [-1.73, -0.75, 2.58]}}, "run_times": ["r²SCAN relaxation in VASP (52 atoms): 1,520 s on 16 vCPUs (AMD EPYC).", "single point in VASP (r²SCAN), 8 runs (46 to 52 atoms): 110 to 1,253 s each on 16 vCPUs (AMD EPYC, Intel Xeon).", "single points of a free atom or molecule in VASP, in several spin states (r²SCAN), 4 runs (1 to 6 atoms): 117 to 554 s each on 16 vCPUs (AMD EPYC).", "a leg of a r²SCAN trajectory in VASP, 39 runs (52 atoms): 1,049 to 5,611 s each on 16 vCPUs (AMD EPYC, Intel Xeon).", "single points in VASP (r²SCAN, r²SCAN+rVV10, PBEsol, RPBE), 2 runs (51 to 52 atoms): 225 to 440 s each on 16 vCPUs (AMD EPYC).", "single points of a free atom or molecule in VASP, in several spin states (r²SCAN, r²SCAN+rVV10, PBEsol, RPBE) (1 atoms): 101 s on 16 vCPUs (AMD EPYC).", "r²SCAN single point in VASP, with Bader's charges by critic2 (52 atoms): 140 s on 16 vCPUs (AMD EPYC).", "single points in VASP (r²SCAN, HSE06), 2 runs (51 to 52 atoms): 358 to 1,102 s each on 16 vCPUs (AMD EPYC).", "single points of a free atom or molecule in VASP, in several spin states (r²SCAN, HSE06) (1 atoms): 87 s on 16 vCPUs (AMD EPYC)."]}